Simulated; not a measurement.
{"formula": "Ca3Zr2O7", "space_group": "Cmcm", "property": "vacancy", "of": {"defect": "Zr vacancy", "charge": 0}, "method": {"name": "r²SCAN supercell, relaxed in a fixed cell", "program": "dft", "known_error": "In 25 pure metals the vacancy's energy was 0.3 eV from the measured one on average and up to 1.1 eV off, and five vacancies other than O's in compounds with a gap were 0.2 to 1.1 eV too low; no alloy or metallic compound was checked, and of magnetic compounds only two oxides, whose O vacancies were 0.3 and 0.9 eV too high."}, "notes": ["Only the neutral defect was calculated, though in a crystal with a gap a charged one may cost less.", "The remaining notes are on the crystal's structure and ground state.", "The gap in r²SCAN is typically 20 to 30% too narrow, by our tests."], "caution": "The crystal's structure or ground state is in some doubt; see the notes after the results.", "values": {"formation_energy_with_its_atom_put_in_its_element_eV": null, "element_as": null, "change_of_net_moment_muB": null}, "structure": {"cell": {"a": 19.847, "b": 5.753, "c": 5.738}, "sites": [["Ca", "4c", 0, 0.2217, 0.25], ["Ca", "8g", 0.1923, 0.2435, 0.25], ["Zr", "8g", 0.1014, 0.745, 0.25], ["O", "4c", 0, 0.6296, 0.25], ["O", "8e", 0.0763, 0, 0], ["O", "8e", 0.3726, 0, 0], ["O", "8g", 0.2008, 0.8529, 0.25]], "relaxed_in": "r²SCAN", "starting_structure": "a calculated one from the Materials Project"}, "ground_state": {"method": "r²SCAN", "program": "dft", "energy_above_hull_meV_per_atom": 61, "magnetic_order": "none"}, "notes_on_the_results": {"notes": ["Its energy isn't settled. Of the 54 atoms over 5.0 Å away, it moves 3 by more than the 0.5 Å that is allowed. The largest such move is O's 0.62 Å, so the supercell may be too small for it, or the crystal unstable. The crystal itself has a lower form, into which the defect lets it relax. With the atom put back, the supercell of 96 atoms relaxes to 34 meV per atom under the crystal, or 3.22 eV in all. There O has moved furthest, by 0.45 Å, and to within 0.1 Å the space group is Cmc2_1. In a supercell of 96 atoms that repeats every 11.5 Å, the calculation gave 15.69 eV for the vacancy, against ω-Zr (space group P6/mmm, lower in r²SCAN than its usual form). The vacancy is set against the supercell relaxed without it, which lies 3.22 eV under the undistorted crystal. A lone vacancy's energy in this crystal may be very different, so nothing here counts as a value. A learned potential (PET-OMat) finds the crystal itself ready to distort, as DFT does, so DFT started from the undistorted crystal. There was no general search for other minima, and one may be lower. Ten further starting structures for DFT had a new bond or two between the vacancy's anions, or one anion moved into the empty site. One of the second kind gave the lowest form. Its lead over the other forms may include the crystal's own gain.", "The remaining notes are on the crystal's structure and ground state.", "Another structure of this formula, one built by analogy in space group Cmc2_1, lies 37 meV per atom below the crystal."]}, "run_times": {"this_property": ["The learned potential PET-OMat, relaxations of a supercell with a vacancy (95 atoms, 1 defect position): 98 s on 16 vCPUs (Intel Xeon).", "r²SCAN relaxation in a fixed cell, 9 runs (4 k-points): from 94 s (96 atoms, 11 steps) to 4.0 min (95 atoms, 16 steps) on 4 vCPUs, summing to 22 min.", "r²SCAN relaxation in a fixed cell, 5 runs (95 atoms, 4 k-points): from 33 s (12 steps) to 2.9 min (spin-polarised, 15 steps) on 16 vCPUs, summing to 6.4 min.", "r²SCAN single point, 15 runs (95 atoms): from 19 s (4 k-points, spin-polarised) to 1.8 min (16 k-points, spin-polarised) on 16 vCPUs, summing to 11 min.", "r²SCAN single point, 8 runs: from 14 s (24 atoms, 16 k-points) to 2.7 min (95 atoms, 4 k-points, spin-polarised) on 4 vCPUs, summing to 11 min.", "r²SCAN single point, 7 runs: from 4 s (95 atoms, 4 k-points, spin-polarised) to 5 s (96 atoms, 16 k-points) on one H100 GPU, summing to 32 s.", "Together these used 7.2 vCPU-hours and 32 s of an H100.", "Its runs, timed or not, include those on the perfect crystal, but not any shared ones behind its element's energy."]}}